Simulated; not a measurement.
{"formula": "NaLiTl2I4", "space_group": "P2/m", "property": "spin–orbit splittings at the band edges", "method": {"name": "r²SCAN with spin–orbit coupling", "program": "dft", "known_error": "In our tests on 11 semiconductors with no atom heavier than tellurium, r²SCAN's split-off energies were typically 5% under the measured ones (in Carrier and Wei, arXiv:cond-mat/0403409), while its gaps are usually too narrow, and its spin splittings have had only one test against measurement (Sakano et al., arXiv:1205.3005)."}, "notes": ["The bands, and so the gap, were made self-consistent with spin–orbit coupling, with no atom moved.", "The crystal has an inversion, which with time reversal keeps every level twofold, so no band's spins are split.", "Coordinates of k are in the reciprocal axes of the conventional cell.", "The remaining notes are on the crystal's structure and ground state.", "Without spin–orbit coupling, the gap in r²SCAN+rVV10 of a halide of Tl or Pb is typically about 10% too narrow.", "With spin–orbit coupling a gap in r²SCAN+rVV10 is usually too narrow, so it needn't be nearer the real one than the gap without."], "values": {"r²SCAN_gap_without_the_coupling_eV": 2.49, "r²SCAN_gap_with_the_coupling_eV": 2.19, "valence_top_at": "zone-boundary point k = (0, 0, 0.5)", "conduction_bottom_at": "zone-boundary point k = (0.5, 0.5, −0.5)", "valence_spin_splitting_meV": 0, "valence_spin_splitting_coefficient_α_eV_Å": 0, "conduction_spin_splitting_meV": 0, "conduction_spin_splitting_coefficient_α_eV_Å": 0}, "structure": {"cell": {"a": 7.889, "b": 4.548, "c": 8.352, "beta": 108.23}, "sites": [["Na", "1a", 0, 0, 0], ["Li", "1e", 0.5, 0.5, 0], ["Tl", "1f", 0, 0.5, 0.5], ["Tl", "1g", 0.5, 0, 0.5], ["I", "2m", 0.2699, 0, 0.7874], ["I", "2n", 0.2474, 0.5, 0.2164]], "relaxed_in": "r²SCAN+rVV10", "starting_structure": "a calculated one from the Alexandria database"}, "ground_state": {"method": "r²SCAN+rVV10", "program": "dft", "energy_above_hull_meV_per_atom": 29, "magnetic_order": "none"}, "notes_on_the_results": {"notes": ["Without the coupling, neither edge is a threefold level that lies clear of the other bands, so no split-off energy is given."]}, "run_times": {"this_property": ["r²SCAN single point, 2 runs (8 atoms): 10 s (32 k-points) and 22 s (140 k-points) on 4 vCPUs (Intel Xeon).", "r²SCAN single point with band energies (8 atoms, 32 k-points, bands at 97 k-points): 4 s on 16 vCPUs (AMD EPYC).", "r²SCAN single point with band energies (8 atoms, 32 k-points, bands at 21 k-points): 13 s on 4 vCPUs (Intel Xeon).", "r²SCAN+SOC single point with band energies (8 atoms, 32 k-points, with a search for the band edges over many further k-points): 18 s on 16 vCPUs (Intel Xeon).", "Together these used 8.9 vCPU-minutes."]}}